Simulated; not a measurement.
{"formula": "FrSc(SeO4)2", "space_group": "P-3", "property": "point defect", "of": {"defect": "interstitial Fr"}, "method": {"name": "HSE06 supercell at one k-point, with the atoms held where r²SCAN left them after a search in PBEsol, and corrected for its size", "program": "VASP 6.6.1, with our DFT code for the band gap and the permittivities, and pydefect 0.10.1 for the correction", "known_error": "This sort of defect wasn't checked systematically, but donors' levels deeper than 0.1 eV were 0.3 eV from measured ones on average, and anion vacancies' 0.5 eV."}, "notes": ["Charges from +1 to −1 were calculated, in a supercell of 48 atoms whose images lie 10.5 Å apart. There, at one mean-value k-point, away from Γ, VASP relaxed seven defect structures with PBEsol, and then, with r²SCAN, the best at each charge that the defect held. A relaxation stops, often at its first step in the second functional, once it is predicted to gain under 4 meV more in the first or 8 meV in the second, and that gain is counted. One that runs out of steps may have up to 50 meV left. The size correction (after Kumagai and Oba) uses a static permittivity of 7.2 to 7.3 by axis.", "Only its likeliest places were calculated, so a lower one may have been missed. Only the nearest neighbours are listed, so longer bonds may be left out.", "The remaining notes are on the crystal's structure and ground state.", "Nearly all the compounds of Fr from which the hull is built are copies of like elements' compounds, so a missing competing phase is likelier than usual.", "The gap in r²SCAN is typically 20 to 30% too narrow, by our tests."], "caution": "Some of these results are doubtful; see the notes after them.", "values": {"host_band_gap_eV": 6.21, "stable_charges": [1, -1], "transition_levels": [{"charges": "+1/-1", "above_valence_band_eV": 4.52, "below_conduction_band_eV": 1.7}]}, "structure": {"cell": {"a": 5.263, "c": 9.144}, "sites": [["Fr", "1a", 0, 0, 0], ["Sc", "1b", 0, 0, 0.5], ["Se", "2d", "1/3", "2/3", 0.304], ["O", "2d", "1/3", "2/3", 0.1271], ["O", "6g", 0.0678, 0.3486, 0.3646]], "relaxed_in": "r²SCAN", "starting_structure": "a guess, made by putting other elements into another crystal's structure, with its cell estimated from like compounds, by learned potentials and a fit to DFT's volumes"}, "ground_state": {"method": "r²SCAN", "program": "our DFT code", "energy_above_hull_meV_per_atom": 0, "magnetic_order": "none"}, "notes_on_the_results": {"notes": ["VASP then ran HSE06 on three of the defect's structures and on the perfect cell, with the atoms held. Those are the states that were stable in r²SCAN or might become so, and the hybrid hasn't tested any other charge. The valence-band top is the perfect cell's highest level, moved by r²SCAN's step from its k-point to the true top, and the gap of 6.2 eV is HSE06's by our DFT code. These values leave out spin–orbit coupling, which narrows the ground state's gap by 0.04 eV.", "As the Fermi level rises through the gap, the defect's charge goes from +1 to −1. (+1/−1) lies 4.52 eV above the valence-band top and 1.70 eV below the conduction-band bottom. It takes more than one electron at once (negative U), and there the charge 0 lies 0.31 eV higher.", "Counting from the valence-band top, the study from r²SCAN's energies, in the same gap, has (+1/−1) at 4.30 eV.", "At a charge of +1, it has 7 O at 2.69 to 3.11 Å. At a charge of −1, it has 9 O at 2.81 to 3.36 Å and 1 Se at 3.41 Å, and one O atom has moved 0.9 Å off its site.", "At a charge of −1, HSE06 leaves a force of 0.7 eV/Å, net of any in the perfect cell, on an atom, so that state might gain up to some tenths of an eV by relaxing.", "HSE06 often makes so wide a gap too narrow, by a few tenths of an eV or, in the widest, by over 2 eV, so levels may lie further from one edge or both than is given, and one just inside the true gap may be missed."]}, "run_times": {"this_property": ["Our DFT code, r²SCAN single point (12 atoms, 48 k-points): 10 s on 4 vCPUs (Intel Xeon).", "Our DFT code, HSE06 single point (12 atoms, 32 k-points): 19 s on 16 vCPUs (AMD EPYC).", "Our DFT code, r²SCAN single point with band energies (12 atoms, 144 k-points, bands at 4 k-points): 18 s on 4 vCPUs (Intel Xeon).", "Our DFT code, r²SCAN DFPT Γ-point phonons, permittivity and Born charges with their ground state (12 atoms, 48 k-points, 4×4×4 k-mesh for the field's response in a reduced basis, 128-point k-mesh for the sum of the electric susceptibility): 4.0 min on 16 vCPUs (Intel Xeon).", "pydefect, finite-size charge corrections, 9 runs: 2 s each on 4 vCPUs, summing to 18 s.", "Its runs, timed or not, include those on the perfect crystal, and the semilocal search for the defect's structures."]}}